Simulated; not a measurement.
{"formula": "GaN", "space_group": "P6_3mc", "property": "a dopant's or impurity's charge states, levels and formation energy", "of": {"defect": "Cr on Ga's site"}, "series": ["Guests on Ga's site in GaN (P6_3mc)", "Cr on Ga's site in different crystals"], "results": {"r²SCAN": {"method": {"name": "r²SCAN supercell at one k-point, searched from several starting structures in PBEsol, corrected for its size, and set against HSE06's band edges, with the energies of the states that are stable or nearly so from a larger supercell of 140 atoms", "program": "VASP 6.6.1 for the supercells and the alignment of the band edges, and our DFT code for the host's permittivities, gap in HSE06 and competing phases, with our own scripts for the search, the relaxations and the size correction", "known_error": "As it's run here, against 45 measured levels of 3d metals on a site (19 in Si or Ge), this method was 0.21 eV off on average, or 17% of the gap (101% at worst), and mostly too high, where guessing mid-gap is 24% off. Any that it didn't find in the gap (8) count as at its edge. That missed our pass mark, since it often mistook the change from one guest to another. As it's run here, 30 levels of 3d metals were 0.19 eV from measured ones on average, or 22% of their mean depth, and mostly too high. Any that it didn't find in the gap (1) count as at its edge. The tests of the method as it's run here weren't blind: the calculation, and our rules for which values count, were refined after results on those cases had been seen, though nothing was fitted to them. With earlier builds and no larger supercell, a blind test passed our mark on 28 levels of Ti to Cu, nearly all in tetrahedral semiconductors, whose depths were 0.18 eV from measured ones on average (21% of the mean depth), though both in gaps of over 3.5 eV were 0.8 eV too high. Formation energies were checked only for 8 interstitial 3d metals in Si, and were 0.43 eV (16%) from measured ones on average, and mostly too low.", "formation_energies": "They are VASP's, all shifted by under 0.01 eV, which is our DFT code's difference from it on single points at a charge of +1, each with its own elements. That is because VASP's PAW files here are lighter."}, "values": {"host_band_gap_in_HSE06_eV": 3.21, "stable_charges": [3, 2, 1, 0], "transition_levels": [{"charges": "+3/+2", "above_valence_band_eV": 0.04, "below_conduction_band_eV": 3.17}, {"charges": "+2/+1", "above_valence_band_eV": 0.3, "below_conduction_band_eV": 2.92}, {"charges": "+1/0", "above_valence_band_eV": 2.37, "below_conduction_band_eV": 0.84}], "formation_energy_with_fermi_level_at_valence_band_top_eV": {"+3": -0.96, "+2": -0.92, "+1": -0.63, "0": 1.75, "-1": 5.04}, "formation_energy_with_fermi_level_in_mid_gap_eV": 0.98, "growth_for_these_energies": {"favours_the_defect": "most", "chemical_potentials_from_elements_at_0_K_eV": {"Cr": -0.72, "Ga": -0.27}, "in_equilibrium_with": ["solid CrN from the Materials Project"]}, "unpaired_electrons": {"+3": 0, "+2": 1, "+1": 2, "0": 3}}, "bader_charges": {"method": "Bader's partition of r²SCAN's density in our DFT code, on VASP's structures and spins, in units of e. They are usually much smaller than formal charges.", "by_the_cell's_charge": {"+3": {"guest": 1.9, "atom_that_it_replaces": 1.67, "nearest_neighbours": [{"element": "N", "count": 4, "mean_charge": -1.4, "in_the_perfect_crystal": -1.67}]}, "+2": {"guest": 1.83, "atom_that_it_replaces": 1.67, "nearest_neighbours": [{"element": "N", "count": 4, "mean_charge": -1.48, "in_the_perfect_crystal": -1.67}]}, "+1": {"guest": 1.75, "atom_that_it_replaces": 1.67, "nearest_neighbours": [{"element": "N", "count": 4, "mean_charge": -1.57, "in_the_perfect_crystal": -1.67}]}, "0": {"guest": 1.6, "atom_that_it_replaces": 1.67, "nearest_neighbours": [{"element": "N", "count": 4, "mean_charge": -1.65, "in_the_perfect_crystal": -1.67}]}}}, "second_code": {"method": "Our DFT code repeated the stable states in r²SCAN as single points on VASP's structures and spins, with its own PAW files and its own energies of the elements. It then searched each for a lower electronic state, with the spin free and the atoms held. The structures, the band edges, any change in a larger supercell and any hydrogen-like estimate are taken from the first calculation, so those aren't checked.", "levels_above_valence_band": {"(+3/+2)": {"VASP_eV": 0.04, "dft_eV": 0.07, "difference_as_percent_of_the_gap": 0.9}, "(+2/+1)": {"VASP_eV": 0.3, "dft_eV": 0.31, "difference_as_percent_of_the_gap": 0.3}, "(+1/0)": {"VASP_eV": 2.37, "dft_eV": 2.38, "difference_as_percent_of_the_gap": 0.1}}, "formation_energy_from_the_elements_in_mid_gap": {"VASP_eV": 0.53, "dft_eV": 0.53, "difference_as_percent": 0.2}, "search_by_charge": {"+3": "It found no state more than 0.05 eV lower.", "+2": "It found no state more than 0.05 eV lower.", "+1": "It found no state more than 0.05 eV lower.", "0": "It found no state more than 0.05 eV lower."}}, "g0w0": {"method": "Our DFT code ran G₀W₀ from r²SCAN, without spin–orbit coupling, on the host's own cell, with a k-mesh of 5×5×3, and on the defect's closed shells, with the supercell's 72 sites and one k-point. A closed shell's quasiparticle gives the level with the atoms held, and our own code corrects that for the cell's size, taking its charge as a point. VASP's energy of the relaxation that follows is added where an electron leaves, and subtracted where one arrives. A level that takes several electrons at once is the mean of its steps. These levels weren't converged in the cell's size or checked against measurements, and a d or f level can depend strongly on the functional from which G₀W₀ starts.", "host's_gap_eV": 3.54, "levels": {"(+3/+2)": {"r²SCAN's_level_as_percent_of_HSE06's_gap": 1, "G₀W₀'s_level_above_its_valence_band_eV": 0.12, "as_percent_of_its_gap": 4, "steps": [{"from_charge": 3, "to_charge": 2, "G₀W₀'s_level_with_the_atoms_held_eV": 0.44, "r²SCAN's_relaxation_energy_eV": 0.45, "change_in_a_larger_supercell_eV": 0.13}]}}}}, "HSE06": {"method": {"name": "HSE06 supercell at one k-point, with the atoms relaxed from where r²SCAN left them after a search in PBEsol, and corrected for its size, with r²SCAN's changes of energy in a larger supercell of 140 atoms", "program": "Our DFT code, after the semilocal runs in VASP 6.6.1, with our own scripts for the search, the relaxations and the size correction", "known_error": "As it's run here, against 45 measured levels of 3d metals on a site (19 in Si or Ge), this method was 0.18 eV off on average, or 16% of the gap (101% at worst), where guessing mid-gap is 24% off. Any that it didn't find in the gap (7) count as at its edge. That missed our pass mark, since it often mistook the change from one guest to another. As it's run here, 30 levels of 3d metals were 0.18 eV from measured ones on average, or 21% of their mean depth. Any that it didn't find in the gap (5) count as at its edge. The tests of the method as it's run here weren't blind: the calculation, and our rules for which values count, were refined after results on those cases had been seen, though nothing was fitted to them."}, "values": {"host_band_gap_eV": 3.21, "stable_charges": [1, 0, -1], "transition_levels": [{"charges": "+1/0", "above_valence_band_eV": 2.02, "below_conduction_band_eV": 1.19}, {"charges": "0/-1", "above_valence_band_eV": 3.0, "below_conduction_band_eV": 0.22}], "capture_of_a_carrier": {"charge_before": 0, "captures": "hole", "zero_phonon_line_eV": 2.02, "relaxation_energy_eV": 0.72, "mean_phonon_energy_meV": 76, "huang_rhys_factor": 9.5, "classical_barrier_to_nonradiative_capture_eV": 0.59, "emission_peak_if_radiative_eV": 1.3, "emission_width_at_300_K_eV": 0.58}}}, "DD-RSH-CAM": {"method": {"name": "DD-RSH-CAM supercell at one k-point, with the atoms relaxed from where r²SCAN left them after a search in PBEsol, and corrected for its size, with r²SCAN's changes of energy in a larger supercell of 140 atoms", "program": "Our DFT code, after the semilocal runs in VASP 6.6.1, with our own scripts for the search, the relaxations and the size correction", "known_error": "As it's run here, against 42 measured levels of 3d metals on a site (19 in Si or Ge), this method was 0.23 eV off on average, or 19% of the gap (89% at worst), where guessing mid-gap is 24% off. Any that it didn't find in the gap (7) count as at its edge. That missed our pass mark, since it often mistook the change from one guest to another. It gave no value for 3 more. As it's run here, 27 levels of 3d metals were 0.44 eV from measured ones on average, or 51% of their mean depth. We count that as a miss. Any that it didn't find in the gap (7) count as at its edge. It gave no value for 3 more, which may be the harder ones. The tests of the method as it's run here weren't blind: the calculation, and our rules for which values count, were refined after results on those cases had been seen, though nothing was fitted to them."}, "values": {"host_band_gap_eV": 3.63, "stable_charges": [1, 0, -1], "transition_levels": [{"charges": "+1/0", "above_valence_band_eV": 1.93, "below_conduction_band_eV": 1.7}, {"charges": "0/-1", "above_valence_band_eV": 3.25, "below_conduction_band_eV": 0.38}], "capture_of_a_carrier": {"charge_before": 0, "captures": "hole", "zero_phonon_line_eV": 1.93, "relaxation_energy_eV": 0.79, "mean_phonon_energy_meV": 75, "huang_rhys_factor": 10.6, "classical_barrier_to_nonradiative_capture_eV": 0.42, "emission_peak_if_radiative_eV": 1.14, "emission_width_at_300_K_eV": 0.6}}}}, "formation_energy_from_the_elements_in_mid_gap": {"about": "The guest comes from its element at 0 K, and any atom that it replaces returns to its own, so no compound limits their chemical potentials. The Fermi level is in the middle of HSE06's gap, and each method has its own lowest charge there. The elements have r²SCAN's structures and magnetic orders in each method, but for weak moments and moves worth under 0.05 eV, and any change that r²SCAN found in a larger supercell is added in each. Unless it's noted otherwise, the r²SCAN and rev-vdW-DF2 values are VASP's, shifted by our DFT code's difference from it on single points in r²SCAN. The HSE06 value comes from the same code and supercells as its levels, with no dispersion forces. The rev-vdW-DF2 value comes from single points in VASP on r²SCAN's structures and spins, at each charge within 0.5 eV of the lowest in r²SCAN. HSE06's and rev-vdW-DF2's formation energies haven't been checked against measurements. HSE06's value rests on elemental Cr, and a hybrid is poorly suited to a magnetic metal.", "r²SCAN": {"program": "VASP, shifted towards our DFT code", "charge": 1, "energy_eV": 0.53}, "HSE06": {"program": "our DFT code", "charge": 1, "energy_eV": 0.77, "by_charge_with_fermi_level_at_valence_band_top_eV": {"+1": -0.83, "0": 1.19, "−1": 4.18}}, "rev-vdW-DF2": {"program": "VASP, shifted towards our DFT code", "charge": 1, "energy_eV": 0.69}, "agreement": {"on_the_sign": "they agree", "spread_eV": 0.24, "spread_as_percent_of_the_mean_size": 36}}, "explaining_quantities": {"about": "These are for the first supercell, and the charges that came out stable, except those whose energy is only an estimate. Each functional relaxes from the last one's structure, and stops once it's predicted to gain under 8 meV more (16 in r²SCAN, after its first step), so distances may be a few hundredths of an Å off its own minimum, or still the last one's. One k-point can split bonds that should be equal, by as much as 6% for a soft centre in a narrow gap, and so a splitting of that size doesn't show a real distortion. A guest's move off its site may be false too. Orbitals are Kohn–Sham ones at the supercell's one k-point, which misses the band edges, and count from that functional's own valence-band top with no correction for the cell's charge, so they aren't transition levels. The nearest atoms needn't all be bonded.", "host_band_edges_on_r²SCAN's_structure_with_the_mean_potentials_aligned": {"r²SCAN": {"valence_band_top_eV": 0.0, "conduction_band_bottom_eV": 2.33}, "HSE06": {"valence_band_top_eV": -0.56, "conduction_band_bottom_eV": 2.65}}, "host_static_permittivity_in_r²SCAN_principal_values": [9.6, 9.6, 10.6], "r²SCAN": {"moments_and_shares": "within VASP's atomic spheres", "nearest_atoms_of_the_replaced_atom_Å": {"N": [1.95, 1.95, 1.95, 1.95]}, "by_charge": {"+3": {"nearest_atoms_Å": {"N": [1.76, 1.77, 1.77, 1.78]}, "guest_off_its_site_Å": 0.02, "largest_move_of_a_host_atom_Å": 0.21, "the_cell's_moment_μB": 0, "highest_filled_orbital": {"eV": -0.29, "percent_on_the_guest": 1}, "lowest_empty_orbital": {"eV": 0.56, "percent_on_the_guest": 67}}, "+2": {"nearest_atoms_Å": {"N": [1.82, 1.82, 1.82, 1.83]}, "guest_off_its_site_Å": 0.02, "largest_move_of_a_host_atom_Å": 0.15, "the_cell's_moment_μB": 1, "moment_on_the_guest_μB": 1.06, "highest_filled_orbital": {"eV": -0.06, "percent_on_the_guest": 54}, "lowest_empty_orbital": {"eV": 0.47, "percent_on_the_guest": 62}}, "+1": {"nearest_atoms_Å": {"N": [1.88, 1.88, 1.88, 1.89]}, "guest_off_its_site_Å": 0.03, "largest_move_of_a_host_atom_Å": 0.09, "the_cell's_moment_μB": 2, "moment_on_the_guest_μB": 1.84, "highest_filled_orbital": {"eV": 0.1, "percent_on_the_guest": 55}, "lowest_empty_orbital": {"eV": 2.24, "percent_on_the_guest": 65}}, "0": {"nearest_atoms_Å": {"N": [1.95, 1.96, 1.96, 1.97]}, "guest_off_its_site_Å": 0.06, "largest_move_of_a_host_atom_Å": 0.07, "the_cell's_moment_μB": 3, "moment_on_the_guest_μB": 2.52, "highest_filled_orbital": {"eV": 1.81, "percent_on_the_guest": 66}, "lowest_empty_orbital": {"eV": 2.81, "percent_on_the_guest": 70}}}}, "HSE06": {"moments_and_shares": "Hirshfeld's and Voronoi's, in our DFT code", "nearest_atoms_of_the_replaced_atom_Å": {"N": [1.95, 1.95, 1.95, 1.95]}, "by_charge": {"+1": {"nearest_atoms_Å": {"N": [1.87, 1.87, 1.87, 1.88]}, "guest_off_its_site_Å": 0.03, "largest_move_of_a_host_atom_Å": 0.1, "the_cell's_moment_μB": 2, "moment_on_the_guest_μB": 1.92, "highest_filled_orbital": {"eV": -0.26, "percent_on_the_guest": 4}, "lowest_empty_orbital": {"eV": 3.22, "percent_on_the_guest": 53}}, "0": {"nearest_atoms_Å": {"N": [1.95, 1.96, 1.97, 1.97]}, "guest_off_its_site_Å": 0.05, "largest_move_of_a_host_atom_Å": 0.07, "the_cell's_moment_μB": 3, "moment_on_the_guest_μB": 2.7, "highest_filled_orbital": {"eV": 1.22, "percent_on_the_guest": 48}, "lowest_empty_orbital": {"eV": 3.81, "percent_on_the_guest": 59}}, "-1": {"nearest_atoms_Å": {"N": [2.05, 2.06, 2.06, 2.06]}, "guest_off_its_site_Å": 0.02, "largest_move_of_a_host_atom_Å": 0.14, "the_cell's_moment_μB": 4, "moment_on_the_guest_μB": 3.46, "highest_filled_orbital": {"eV": 2.16, "percent_on_the_guest": 60}, "lowest_empty_orbital": {"eV": 4.31, "percent_on_the_guest": 2}}}}, "DD-RSH-CAM": {"moments_and_shares": "Hirshfeld's and Voronoi's, in our DFT code", "nearest_atoms_of_the_replaced_atom_Å": {"N": [1.95, 1.95, 1.95, 1.95]}, "by_charge": {"+1": {"nearest_atoms_Å": {"N": [1.86, 1.87, 1.87, 1.88]}, "guest_off_its_site_Å": 0.02, "largest_move_of_a_host_atom_Å": 0.1, "the_cell's_moment_μB": 2, "moment_on_the_guest_μB": 2.03, "highest_filled_orbital": {"eV": -0.29, "percent_on_the_guest": 1}, "lowest_empty_orbital": {"eV": 3.94, "percent_on_the_guest": 50}}, "0": {"nearest_atoms_Å": {"N": [1.95, 1.97, 1.98, 1.98]}, "guest_off_its_site_Å": 0.06, "largest_move_of_a_host_atom_Å": 0.07, "the_cell's_moment_μB": 3, "moment_on_the_guest_μB": 2.76, "highest_filled_orbital": {"eV": 0.56, "percent_on_the_guest": 32}, "lowest_empty_orbital": {"eV": 4.69, "percent_on_the_guest": 28}}, "-1": {"nearest_atoms_Å": {"N": [2.06, 2.06, 2.07, 2.08]}, "guest_off_its_site_Å": 0.02, "largest_move_of_a_host_atom_Å": 0.15, "the_cell's_moment_μB": 4, "moment_on_the_guest_μB": 3.54, "highest_filled_orbital": {"eV": 1.67, "percent_on_the_guest": 51}, "lowest_empty_orbital": {"eV": 4.85, "percent_on_the_guest": 1}}}}}, "structure": {"host": {"relaxed_in": "r²SCAN", "relaxed_by": "our DFT code", "cell": {"a": 3.184, "c": 5.184}, "sites": [["Ga", "2b", "1/3", "2/3", 0], ["N", "2b", "1/3", "2/3", 0.3768]], "starting_structure": "a calculated one from the Materials Project"}, "defect_in_r²SCAN": {"supercell_vectors_Å": [[9.552, 0.0, 0.0], [4.776, 8.272, 0.0], [0.0, 0.0, 10.369]], "the_16_nearest_atoms_from_the_guest_by_charge_Å": {"+3": [["N", 0.0, -0.01, 1.76], ["N", 0.01, 1.68, -0.57], ["N", 1.46, -0.83, -0.57], ["N", -1.47, -0.84, -0.57], ["Ga", 1.58, -0.92, -2.66], ["Ga", -3.22, 0.04, 0.04], ["Ga", 0.0, 1.83, -2.66], ["Ga", -1.59, -0.92, -2.65], ["Ga", -1.58, -2.82, 0.04], ["Ga", 3.23, 0.04, 0.04], ["Ga", 1.65, 2.78, 0.04], ["Ga", -1.65, 2.78, 0.04], ["Ga", -0.01, 1.91, 2.61], ["Ga", 1.58, -2.82, 0.04], ["Ga", 1.66, -0.96, 2.61], ["N", 0.0, 0.0, -3.24]], "+2": [["N", 0.0, 0.0, 1.82], ["N", 1.51, -0.83, -0.59], ["N", 0.03, 1.72, -0.6], ["N", -1.51, -0.87, -0.56], ["Ga", 0.0, 1.83, -2.62], ["Ga", 1.58, -0.92, -2.62], ["Ga", -1.59, -0.92, -2.62], ["Ga", -3.21, 0.04, 0.03], ["Ga", -1.57, -2.8, 0.03], ["Ga", 0.0, 1.88, 2.6], ["Ga", 1.63, -0.95, 2.6], ["Ga", -1.63, 2.78, 0.03], ["Ga", 1.59, -2.8, 0.03], ["Ga", 3.22, 0.04, 0.04], ["Ga", 1.64, 2.77, 0.04], ["Ga", -1.64, -0.95, 2.61]], "+1": [["N", -1.54, -0.89, -0.59], ["N", 1.55, -0.88, -0.59], ["N", 0.01, 1.79, -0.59], ["N", 0.0, 0.0, 1.89], ["Ga", 0.0, 1.84, -2.59], ["Ga", 1.59, -0.91, -2.59], ["Ga", -1.59, -0.92, -2.59], ["Ga", -1.58, -2.78, 0.04], ["Ga", -3.19, 0.03, 0.04], ["Ga", 1.59, -2.77, 0.04], ["Ga", -1.61, -0.93, 2.61], ["Ga", 0.0, 1.86, 2.61], ["Ga", -1.61, 2.77, 0.04], ["Ga", 1.61, -0.93, 2.61], ["Ga", 3.21, 0.03, 0.04], ["Ga", 1.62, 2.77, 0.04]], "0": [["N", -1.61, -0.93, -0.58], ["N", -0.03, -0.01, 1.96], ["N", -0.06, 1.88, -0.58], ["N", 1.59, -0.99, -0.59], ["Ga", -0.04, 1.83, -2.54], ["Ga", 1.57, -0.95, -2.55], ["Ga", 3.16, -0.02, 0.05], ["Ga", -1.62, -0.94, -2.55], ["Ga", 1.56, 2.75, 0.05], ["N", -0.03, -0.02, -3.17], ["Ga", 1.56, -0.94, 2.63], ["Ga", -0.04, 1.83, 2.63], ["Ga", -3.21, -0.01, 0.05], ["Ga", -1.61, -2.77, 0.05], ["Ga", 1.57, -2.8, 0.06], ["Ga", -1.64, 2.76, 0.06]]}}}, "notes": {"on all the methods": ["Charges from +3 to −3 were calculated, in a supercell of 72 atoms whose images lie 9.6 Å apart. There, at one mean-value k-point, away from Γ, VASP relaxed 59 defect structures with PBEsol, and then, with r²SCAN, the best at each charge that the defect held. A relaxation stops, often at its first step in the second functional, once it is predicted to gain under 4 meV more in the first or 8 meV in the second (16 after its first step), and that gain is counted. One that runs out of steps may have up to 50 meV left. The size correction (after Kumagai and Oba) uses a static permittivity of 9.6 to 10.6 by axis. Of the structures in PBEsol, 20 began from random distortions, at charges of +3, +2, +1, 0 and −1. Where PBEsol left other forms near the best there, the lowest few were relaxed in r²SCAN too. That stage found no clearly lower state that is counted.", "Only the nearest neighbours are listed, so longer bonds may be left out.", "Every value leaves out spin–orbit coupling, which in r²SCAN hardly changes the host's gap.", "The host was relaxed with its symmetry kept. On a coarser k-mesh that both codes took, VASP's gap with the supercell's PAW files differs from our DFT code's in HSE06 by −0.009 eV (−0.3%), and in DD-RSH-CAM by −0.003 eV (−0.1%).", "DD-RSH-CAM's share of exact exchange comes from the electronic permittivity in r²SCAN, and wasn't made self-consistent. Fitted to the screening in the random-phase approximation on r²SCAN's bands, its inverse range is 1.44 Å⁻¹.", "The search can still miss a lower structure. In 91 settled defects of a random sample, twelve further random starting structures at each charge that they held lowered the least energy at some Fermi level by over 0.1 eV in 11, in r²SCAN's first supercell. The median of those falls was 0.4 eV (17% of the gap), and the largest 1.9 eV. Counting unstable charges too, 27 of 424 states fell by over 0.1 eV. This record's values include no such further random structures.", "To scale any error here, 0.1 eV is 3.1% of this crystal's gap in HSE06. The tests and other runs of ours that the methods' notes cite mostly used earlier builds of the programs."], "on r²SCAN": ["Aligned by the mean electrostatic potential, HSE06's valence-band top lies 0.56 eV below r²SCAN's, and its conduction-band bottom 0.32 eV above r²SCAN's, whose gap is 2.33 eV with the supercell's settings. Unless it is said below, a deep level stays put while those edges move, so its depth changes by that edge's shift.", "With r²SCAN, VASP also relaxed the states that are stable or nearly so in a larger supercell, of 140 atoms whose images lie 12.2 Å apart, and corrected them likewise. That changed their energies by −0.07 eV at +3, +0.07 eV at +2, +0.07 eV at +1, +0.09 eV at 0 and −0.06 eV at −1. The results include those changes, while the structures and the relaxation that follows a capture are the first cell's. Any other charge takes the change of the nearest one that was repeated. Counting from the valence-band top, the first cell alone gave (+2/+1) at 0.30 eV; (+1/0) at 2.35 eV. A still larger cell might move (+3/+2) by up to as much again, either way.", "No negative state was found to be stable in the gap (though the crossing (0/−1) lies only 0.08 eV inside the conduction band).", "At a charge of +2, with one unpaired electron and 80% of the atoms' spin on one Cr, it has 4 N at 1.82 Å, where Ga had 4 N at 1.95 Å. At a charge of +1, with two unpaired electrons and 88% of the atoms' spin on one Cr, it has 4 N at 1.88 Å, where Ga had 4 N at 1.95 Å. At a charge of 0, with three unpaired electrons and 93% of the atoms' spin on one Cr, it has 4 N at 1.96 Å, where Ga had 4 N at 1.95 Å.", "Of that relaxation, 0.17 eV is the correction for the cell's size, mostly for the ions' polarisation beyond it. The motion and its forces are only those within the cell. By the forces that set off that motion, the phonons' mean energy is 76 meV, and so the Huang–Rhys factor is 7.8. That makes the band 0.50 eV wide at half its height in the cold, and 0.53 eV at 300 K. The two states' parabolas cross 1.3 eV up, which is the classical barrier to capture without light. Any error in HSE06's gap passes into these energies. Stiff modes rule the phonons' mean energy, so the Huang–Rhys factor is a lower bound. This isn't the light of a transition within Cr's own d or f shells, which wasn't calculated. In our tests of an earlier version of this method in GaN, emission peaks were 0.15 to 0.9 eV too low, or 4 to 26% of its gap.", "At a charge of +1 at least one starting structure didn't settle, or moved atoms too far out for this cell, and is left out. Where Cr has a partly filled d or f shell, its levels are less sure, since r²SCAN misplaces such a shell. That near the valence-band top, and at so high a charge, (+3/+2) and (+2/+1) may not lie in the gap at all, given the error of the correction for the cell's size.", "With the Fermi level at the valence-band top, the formation energy is 9.35 eV at a charge of −2. By these runs that charge is never stable, and in a larger cell the defect may not keep it.", "N₂ is taken as no richer than at 1000 K and 1 bar, and all else is at 0 K. With the Fermi level less than 0.63 eV above the valence-band top its energy is below zero, so it would form until it had pushed the Fermi level back.", "The size correction reaches 1.9 eV in the first supercell, so the energy at a charge of +3 is less sure. The level (+3/+2) lies inside r²SCAN's own valence band, and would leave the gap if it moved with that edge to HSE06's. The level (+2/+1) lies inside r²SCAN's own valence band, and would leave the gap if it moved with that edge to HSE06's. HSE06 often makes so wide a gap too narrow, by a few tenths of an eV or, in the widest, by over 2 eV, so levels may lie further from one edge or both than is given, and one just inside the true gap may be missed. The edges' error also passes into the formation energies of charged states, and of those with a shallow or localised carrier.", "The chemical potentials rest on energies at 0 K in r²SCAN, by our DFT code, of the elements, the host and any competing phases, each relaxed within its symmetry and searched for lower magnetic states in small cells. Those phases were picked from lists of known and predicted crystals by earlier calculations and learned potentials' estimates, so one may have been missed. Unmeasured cells that seem to be only the host with a little of the guest weren't counted.", "The formation energy depends only on the difference between the two chemical potentials, and other pairs may give the same."], "on HSE06": ["Our DFT code then relaxed the perfect cell and six of the defect's structures in HSE06, on the same lattice. The perfect cell's atoms hardly moved. The valence-band top and the gap of 3.21 eV are HSE06's by our DFT code for the crystal's own cell, whose atoms were relaxed likewise, but on a k-mesh and with its symmetry kept. That hardly changed the gap.", "At each structure's end our DFT code searched for a lower electronic state, with the net spin free. The atoms were held in that search, so it can miss a state that is lower only once they have moved. For the states that count it found none more than 0.03 eV lower.", "With r²SCAN, VASP also relaxed the states that are stable or nearly so in a larger supercell, of 140 atoms whose images lie 12.2 Å apart, and corrected them likewise. That changed their energies by −0.07 eV at +3, +0.07 eV at +2, +0.07 eV at +1, +0.09 eV at 0 and −0.06 eV at −1. HSE06 wasn't run in that cell, and its energies at those charges are given the same changes. A still larger cell might move a level by up to as much again, either way. Any other charge takes the change of the nearest one that was repeated.", "As the Fermi level rises through the gap, the defect's charge goes from +1 to 0, then −1. (+1/0) lies 2.02 eV above the valence-band top and 1.19 eV below the conduction-band bottom. (0/−1) lies 3.00 eV above the valence-band top and 0.22 eV below the conduction-band bottom.", "At a charge of +1, with two unpaired electrons and 92% of the atoms' spin on one Cr, it has 4 N at 1.87 Å, where Ga had 4 N at 1.95 Å. At a charge of 0, with three unpaired electrons and 90% of the atoms' spin on one Cr, it has 4 N at 1.95 to 1.97 Å, where Ga had 4 N at 1.95 Å. At a charge of −1, with four unpaired electrons and 86% of the atoms' spin on one Cr, it has 4 N at 2.06 Å, where Ga had 4 N at 1.95 Å.", "The defect's own relaxation in HSE06 gained 0.04 eV at +3, 0.02 eV at +2, 0.00 eV at +1, 0.01 eV at 0, 0.03 eV at −1 and 0.06 eV at −2.", "At a charge of 0 the defect can capture a hole from the valence-band top, which frees 2.02 eV. The atoms then move, by 1.2 amu^½ Å in mass-weighted distance, and give 0.72 eV to phonons, so the emission peaks at 1.30 eV. Of that relaxation, 0.17 eV is the correction for the cell's size, mostly for the ions' polarisation beyond it. The motion and its forces are only those within the cell. By the forces that set off that motion, the phonons' mean energy is 76 meV, and so the Huang–Rhys factor is 9.5. That makes the band 0.55 eV wide at half its height in the cold, and 0.58 eV at 300 K. The two states' parabolas cross 0.59 eV up, which is the classical barrier to capture without light. Any error in HSE06's gap passes into these energies. Stiff modes rule the phonons' mean energy, so the Huang–Rhys factor is a lower bound. This isn't the light of a transition within Cr's own d or f shells, which wasn't calculated. This hybrid's light, as it's calculated here, wasn't checked against measurement.", "At a charge of +1 at least one starting structure didn't settle, or moved atoms too far out for this cell, and is left out. Where Cr has a partly filled d or f shell, its levels are less sure, since its starting structures and spins come from semilocal functionals, and a hybrid too can misplace such a shell.", "HSE06 often makes so wide a gap too narrow, by a few tenths of an eV or, in the widest, by over 2 eV, so levels may lie further from one edge or both than is given, and one just inside the true gap may be missed."], "on DD-RSH-CAM": ["Our DFT code then relaxed the perfect cell and six of the defect's structures in DD-RSH-CAM, on the same lattice. The perfect cell's atoms hardly moved. The valence-band top and the gap of 3.63 eV are DD-RSH-CAM's by our DFT code for the crystal's own cell, whose atoms were relaxed likewise, but on a k-mesh and with its symmetry kept. That hardly changed the gap. DD-RSH-CAM's share of exact exchange falls from 100% at short range to 18% at long range, which is the inverse of the crystal's electronic permittivity, and is half way between at 0.3 Å.", "At each structure's end our DFT code searched for a lower electronic state, with the net spin free. The atoms were held in that search, so it can miss a state that is lower only once they have moved. For the states that count it found none more than 0.03 eV lower.", "With r²SCAN, VASP also relaxed the states that are stable or nearly so in a larger supercell, of 140 atoms whose images lie 12.2 Å apart, and corrected them likewise. That changed their energies by −0.07 eV at +3, +0.07 eV at +2, +0.07 eV at +1, +0.09 eV at 0 and −0.06 eV at −1. DD-RSH-CAM wasn't run in that cell, and its energies at those charges are given the same changes. A still larger cell might move a level by up to as much again, either way. Any other charge takes the change of the nearest one that was repeated.", "As the Fermi level rises through the gap, the defect's charge goes from +1 to 0, then −1. (+1/0) lies 1.93 eV above the valence-band top and 1.70 eV below the conduction-band bottom. (0/−1) lies 3.25 eV above the valence-band top and 0.38 eV below the conduction-band bottom.", "That puts (+3/+2) 3.17 eV, (+2/+1) 2.92 eV and (+1/0) 0.84 eV below HSE06's conduction-band bottom.", "At a charge of +1, with two unpaired electrons and 90% of the atoms' spin on one Cr, it has 4 N at 1.87 Å, where Ga had 4 N at 1.95 Å. At a charge of 0, with three unpaired electrons and 92% of the atoms' spin on one Cr, it has 4 N at 1.95 to 1.98 Å, where Ga had 4 N at 1.95 Å. At a charge of −1, with four unpaired electrons and 89% of the atoms' spin on one Cr, it has 4 N at 2.07 Å, where Ga had 4 N at 1.95 Å.", "In DD-RSH-CAM some of the charge is in a band at a charge of −2, so that state is left out.", "The defect's own relaxation in DD-RSH-CAM gained 0.11 eV at +3, 0.03 eV at +2, 0.01 eV at +1, 0.01 eV at 0 and 0.06 eV at −1.", "At a charge of 0 the defect can capture a hole from the valence-band top, which frees 1.93 eV. The atoms then move, by 1.3 amu^½ Å in mass-weighted distance, and give 0.79 eV to phonons, so the emission peaks at 1.14 eV. Of that relaxation, 0.17 eV is the correction for the cell's size, mostly for the ions' polarisation beyond it. The motion and its forces are only those within the cell. By the forces that set off that motion, the phonons' mean energy is 75 meV, and so the Huang–Rhys factor is 11. That makes the band 0.57 eV wide at half its height in the cold, and 0.60 eV at 300 K. The two states' parabolas cross 0.42 eV up, which is the classical barrier to capture without light. Any error in DD-RSH-CAM's gap passes into these energies. Stiff modes rule the phonons' mean energy, so the Huang–Rhys factor is a lower bound. This isn't the light of a transition within Cr's own d or f shells, which wasn't calculated. This hybrid's light, as it's calculated here, wasn't checked against measurement.", "At a charge of +1 at least one starting structure didn't settle, or moved atoms too far out for this cell, and is left out. Where Cr has a partly filled d or f shell, its levels are less sure, since its starting structures and spins come from semilocal functionals, and a hybrid too can misplace such a shell."]}, "run_times": ["HSE06 single point, with a search for lower states, in our DFT code (72 atoms): 183 s on 8 vCPUs (AMD EPYC).", "HSE06 relaxation, with a search for lower states, in our DFT code (72 atoms): 93 s on 8 vCPUs (AMD EPYC).", "HSE06 band edges of the host in our DFT code (4 atoms): 6 s on 16 vCPUs (AMD EPYC).", "HSE06 relaxation of the host's own cell in our DFT code (4 atoms): 14 s on 8 vCPUs (Intel Xeon).", "HSE06 band edges of the host in our DFT code (4 atoms): 13 s on 8 vCPUs (AMD EPYC).", "HSE06 relaxation, with a search for lower states, in our DFT code, 6 runs (72 atoms): 14 to 36 s each on one H200.", "DD-RSH-CAM single point, with a search for lower states, in our DFT code (72 atoms): 326 s on 8 vCPUs (AMD EPYC).", "DD-RSH-CAM relaxation, with a search for lower states, in our DFT code (72 atoms): 157 s on 8 vCPUs (AMD EPYC).", "DD-RSH-CAM band edges of the host in our DFT code (4 atoms): 7 s on 16 vCPUs (AMD EPYC).", "DD-RSH-CAM relaxation of the host's own cell in our DFT code (4 atoms): 15 s on 8 vCPUs (AMD EPYC).", "DD-RSH-CAM band edges of the host in our DFT code (4 atoms): 21 s on 8 vCPUs (Intel Xeon).", "DD-RSH-CAM relaxation, with a search for lower states, in our DFT code, 6 runs (72 atoms): 26 to 69 s each on one H200.", "HSE06 single point, with a search for lower states, in our DFT code (72 atoms): 14 s on one H200.", "DD-RSH-CAM single point, with a search for lower states, in our DFT code (72 atoms): 23 s on one H200.", "HSE06 single point of a reference in our DFT code, 2 runs (2 to 4 atoms): 38 to 151 s each on 8 vCPUs (AMD EPYC, Intel Xeon).", "r²SCAN single point, with a search for lower states, in our DFT code, 5 runs (72 atoms): 39 to 114 s each on 8 vCPUs (AMD EPYC).", "r²SCAN single point of a reference in our DFT code, 2 runs (2 to 4 atoms): 4 to 21 s each on 8 vCPUs (AMD EPYC, Intel Xeon).", "G₀W₀ of the host in our DFT code (4 atoms): 4 s on 32 vCPUs (AMD EPYC).", "G₀W₀ of a doped supercell in our DFT code (72 atoms): 114 s on 16 vCPUs (Intel Xeon)."]}